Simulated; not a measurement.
{"formula": "Sc4IrPd2", "space_group": "R-3m", "property": "electric field gradients and quadrupole couplings", "method": {"name": "r²SCAN", "program": "our DFT code", "known_error": "These runs use's own PAW data, which differ from the ground state's."}, "notes": ["The gradients are for atoms at rest. Vzz is the tensor's principal value of largest size. A coupling is the size of eQVzz/h, for the isotope's tabulated quadrupole moment Q (Stone, IAEA, INDC(NDS)-0833, 2021). A site's number counts its element's sites in the structure's order.", "Spin–orbit coupling is left out, which can move the gradients at and beside Ir. In our tests it moved some heavy elements' by next to nothing, and Bi's in Bi₂Se₃ by over half."], "caution": "Some of these results are doubtful; see the notes after them.", "structure": {"cell": {"a": 4.572, "c": 22.549}, "sites": [["Sc", "6c", 0, 0, 0.1241], ["Sc", "6c", 0, 0, 0.3752], ["Ir", "3a", 0, 0, 0], ["Pd", "6c", 0, 0, 0.2512]], "relaxed_in": "r²SCAN", "starting_structure": "a calculated one from the Alexandria database"}, "values": {"sites": {"Sc1": {"Vzz_1e21_V_per_m2": -3.77, "asymmetry": 0.0, "isotope": "45Sc", "quadrupole_coupling_size_MHz": 20.1, "highest_NQR_line_MHz": 4.3}, "Sc2": {"Vzz_1e21_V_per_m2": 3.54, "asymmetry": 0.0, "isotope": "45Sc", "quadrupole_coupling_size_MHz": 18.8, "highest_NQR_line_MHz": 4.04}, "Ir": {"Vzz_1e21_V_per_m2": 2.1, "asymmetry": 0.0, "Vzz_axis": "along c (towards a neighbouring Sc)", "isotope": "191Ir", "quadrupole_coupling_size_MHz": 41.4, "highest_NQR_line_MHz": 20.7}, "Pd": {"Vzz_1e21_V_per_m2": -3.65, "asymmetry": 0.0, "isotope": "105Pd", "quadrupole_coupling_size_MHz": 58.3, "highest_NQR_line_MHz": 17.5}}}, "ground_state": {"method": "r²SCAN", "program": "our DFT code", "energy_above_hull_meV_per_atom": 51, "magnetic_order": "none"}, "notes_on_the_results": {"notes": ["At Ir, a coarser mesh of k-points changes the gradient by 8%.", "By Löwdin's projections in our DFT code, Ir's d orbitals hold 8.15 electrons, and dxy + dx²−y² − (dxz + dyz)/2 − dz² is +0.03, with z along the axis of Vzz. These counts move charge from anions to cations, so they compare only between sites with like neighbours, and to about 0.03 electron. A positive imbalance makes Vzz more positive, but uneven p orbitals, which aren't counted, often outweigh it.", "The gradient at Pd is what is left of large parts that cancel. In our repeats of gradients over 0.3 × 10²¹ V/m² that passed our other checks, our DFT code's and VASP's sizes differed by over a quarter at 3 of 36 sites of Pd.", "The gradient at Ir is less sure than the known error says.", "At Sc1, Sc2 and Pd, a coarser mesh of k-points may change the gradient by up to a quarter, or by 0.04 × 10²¹ V/m² where it is small."]}, "run_times": {"this_property": ["Our DFT code, r²SCAN single point with electric field gradients (7 atoms, 2,916 k-points): 44 s on 4 vCPUs (Intel Xeon).", "Our DFT code, r²SCAN single point with electric field gradients on a coarser k-mesh as a check (7 atoms, 1,372 k-points): 52 s on 4 vCPUs (Intel Xeon).", "Our DFT code, r²SCAN single point (7 atoms, 864 k-points): 21 s on 4 vCPUs (AMD EPYC).", "Together these used 7.8 vCPU-minutes."]}}